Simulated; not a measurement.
{"formula": "CsCdBr3", "space_group": "P6_3/mmc", "property": "dielectric response", "method": {"name": "r²SCAN perturbation theory for the field, and r²SCAN+rVV10 finite displacements for the vibrations, at 0 K", "program": "dft", "known_error": "In our tests against measurements, in r²SCAN, electronic permittivities of main-group and closed-shell compounds were typically 4% too high (65 crystals), and static ones under 20 were 4% off (85, mostly measured at room temperature)."}, "notes": ["The indices and the reflectance, at normal incidence, hold well below the gap and above the vibrations, and the polarisability is by Clausius and Mossotti's relation. A single permittivity is a mean over directions, and the single index and the reflectance follow from the mean electronic permittivity. The principal indices are listed lowest first, and the birefringence is their spread.", "Tensors have x along a and y in the plane of a and b, and a Born tensor is that of the atom at its site's listed position, with a row for each direction of the field.", "The listed frequencies are harmonic, at Γ and transverse, with each degenerate set given once. Stability away from Γ wasn't calculated.", "The remaining notes are on the crystal's structure and ground state.", "The gap of a halide in r²SCAN+rVV10 is typically 25 to 35% too narrow, by our tests."], "values": {"static_permittivity": 8.08, "electronic_permittivity": 3.31, "ionic_permittivity": 4.77, "refractive_index": 1.82, "principal_refractive_indices": [1.805, 1.805, 1.844], "birefringence": 0.039, "reflectance_below_the_gap": 0.084, "electronic_polarisability_Å3_per_formula_unit": 17.4, "static_permittivity_tensor": [[6.73, 0, 0], [0, 6.73, 0], [0, 0, 10.8]], "electronic_permittivity_tensor": [[3.26, 0, 0], [0, 3.26, 0], [0, 0, 3.4]], "born_charges_e": [{"site": "Cs", "mean": 1.39, "tensor": [[1.43, 0, 0], [0, 1.43, 0], [0, 0, 1.31]]}, {"site": "Cd", "mean": 2.25, "tensor": [[1.98, 0, 0], [0, 1.98, 0], [0, 0, 2.81]]}, {"site": "Br", "mean": -1.22, "tensor": [[-0.84, 0, 0], [0, -1.43, 0], [0, 0, -1.37]]}], "infrared_active_frequencies_cm-1": [34, 52, 88, 110, 156], "permittivity_that_each_adds": [1.34, 1.34, 0.45, 1.11, 0.52], "other_optical_frequencies_cm-1": [34, 36, 42, 54, 61, 62, 78, 102, 110, 119, 130, 161, 187], "highest_polar_longitudinal_frequency_cm-1": 176}, "measured": ["Measured: refractive index 1.76 (hexagonal, at 1000 nm).", "Measured: refractive index 1.76 (at 1000 nm, quoted in a review table)."], "structure": {"cell": {"a": 7.637, "c": 6.656}, "sites": [["Cs", "2c", "1/3", "2/3", 0.25], ["Cd", "2a", 0, 0, 0], ["Br", "6h", 0.8321, 0.6642, 0.25]], "relaxed_in": "r²SCAN+rVV10", "starting_structure": "a measured one from the Crystallography Open Database"}, "ground_state": {"method": "r²SCAN+rVV10", "program": "dft", "energy_above_hull_meV_per_atom": 0, "magnetic_order": "none"}, "notes_on_the_results": {"notes": ["Of the 4.77 that the ions add to the mean permittivity, 1.34 comes from the vibration at 34 cm⁻¹ (kinetic energy 73% Cs and 18% Br), 1.34 from that at 52 cm⁻¹ (70% Cs, 18% Br and 12% Cd) and 1.11 from that at 110 cm⁻¹ (67% Cd and 33% Br). The polar vibrations' mean frequency, weighted by what each adds and taken over inverse squares, is 51 cm⁻¹.", "The lowest optical vibration's kinetic energy is 100% Cs, and the highest one's 53% Cd and 47% Br.", "The structure's symmetry forbids piezoelectricity.", "The remaining notes are on the crystal's structure and ground state.", "The crystal's relaxation began in space group P6_3mc with 10 atoms in the primitive cell, and ended within 0.03 Å of the higher symmetry of space group P6_3/mmc."]}, "run_times": {"this_property": ["r²SCAN+rVV10 finite-difference Γ-point phonons with their ground state (10 atoms, 36 k-points): 22 s on 16 vCPUs (AMD EPYC).", "r²SCAN DFPT permittivity and Born charges with their ground state (10 atoms, 36 k-points, further k-points of its own for the field's response): 31 s on 4 vCPUs (AMD EPYC).", "Together these used 7.9 vCPU-minutes."]}}